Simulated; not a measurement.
{"formula": "BaS4O13", "space_group": "C2/c", "property": "spin–orbit splittings at the band edges", "method": {"name": "r²SCAN with spin–orbit coupling", "program": "dft", "known_error": "In our tests on 11 semiconductors with no atom heavier than tellurium, r²SCAN's split-off energies were typically 5% under the measured ones (in Carrier and Wei, arXiv:cond-mat/0403409), while its gaps are usually too narrow, and its spin splittings have had only one test against measurement (Sakano et al., arXiv:1205.3005)."}, "notes": ["The bands, and so the gap, were made self-consistent with spin–orbit coupling, with no atom moved.", "The crystal has an inversion, which with time reversal keeps every level twofold, so no band's spins are split.", "Coordinates of k are in the reciprocal axes of the conventional cell.", "The remaining notes are on the crystal's structure and ground state.", "The gap in r²SCAN is typically 20 to 30% too narrow, by our tests."], "structure": {"cell": {"a": 9.312, "b": 11.847, "c": 9.63, "beta": 98.3}, "sites": [["Ba", "4e", 0, 0.1968, 0.25], ["S", "8f", 0.0964, 0.3274, 0.8821], ["S", "8f", 0.243, 0.0446, 0.5755], ["O", "4e", 0, 0.6092, 0.25], ["O", "8f", 0.0024, 0.2603, 0.9527], ["O", "8f", 0.1292, 0.0152, 0.1293], ["O", "8f", 0.1399, 0.4313, 0.9713], ["O", "8f", 0.157, 0.3938, 0.3257], ["O", "8f", 0.2097, 0.0919, 0.4377], ["O", "8f", 0.2152, 0.2743, 0.8302]], "relaxed_in": "r²SCAN", "starting_structure": "a calculated one from the Materials Project"}, "values": {"r²SCAN_gap_without_the_coupling_eV": 5.73, "r²SCAN_gap_with_the_coupling_eV": 5.73, "valence_top_at": "near k = (0.42, 0.08, −0.08)", "conduction_bottom_at": "Γ", "valence_spin_splitting_meV": 0, "valence_spin_splitting_coefficient_α_eV_Å": 0, "conduction_spin_splitting_meV": 0, "conduction_spin_splitting_coefficient_α_eV_Å": 0}, "ground_state": {"method": "r²SCAN", "program": "dft", "energy_above_hull_meV_per_atom": 0, "magnetic_order": "none"}, "notes_on_the_results": {"notes": ["Without the coupling, neither edge is a threefold level that lies clear of the other bands, so no split-off energy is given."]}, "run_times": {"this_property": ["r²SCAN+SOC single point with band energies (36 atoms, 18 k-points, with a search for the band edges over many further k-points): 25 s on 16 vCPUs (AMD EPYC)."]}}